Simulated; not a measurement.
{"film": "amorphous In–Zn oxide (In:Zn = 1:1)", "defect": "a proton", "series": "Protons in whole cells of amorphous In–Ga–Zn oxides, from film to film", "method": "Plane-wave PAW DFT in our DFT code, at the one k-point (¼, ¼, ¼) and at the film's own fixed lattice. r²SCAN found the structures, with the middle of a smooth cutoff at 330 eV in the searches and then at 540 eV. HSE06, DD-PBE0 and HISS are single points at those structures, at 510 eV. DD-PBE0 has 1/ε∞ = 0.248 of exact exchange, by the film's calculated ε∞, and HISS is a double range-separated hybrid. An even number of electrons was relaxed without spin, and then tested for a lower magnetic state in r²SCAN, but not in the hybrids. \"HSE06, relaxed\" has each structure converged again in HSE06. The search alone was at the k-point (½, ½, ½). A site is named by the metals about its O in the perfect film. The proton was relaxed from three starts on every O, and from more on the lower ones, with no anneal of the film. The hydride was relaxed in holes throughout the cell, and again about the lowest. A minimum or a hop wasn't kept if its atoms that move over 0.5 Å are 20 or more, and form a chain across the cell, and so join their own images. A glass can relax for good when it's disturbed. So at low or limiting minima the defect was undone and the film relaxed, and any gain of over 0.05 eV was added back there, and at each minimum that is nearer to that film than to the first. That test can miss a gain, so a low site may still owe some of its depth to one. It can also find a gain that a form hadn't taken, which puts that form too high. At −1, H was also searched throughout the cell as a hydroxyl beside two electrons that metals trap, mostly by drawing two metals together as the O between them made way. That search was at (¼, ¼, ¼), and passed over any form whose undoing left the glass itself lower. Each such form has its own correction for images. It had no hops, so how fast it arises is unknown. Hops between those minima were then tried in rounds, the likeliest to carry the flow first, by nudged elastic bands or from guessed saddles, and each saddle was converged and relaxed down both sides. It gets the lesser of their gains, and lies no lower than either. A converged elastic band also joins its own ends, at its top, and a low one that failed to was run longer, with twice the images. A band can step over a narrow saddle or a gain, or pass through a minimum or a hop that spans the cell, and so may join its ends too low. The search paired only minima whose O lie within 3.5 Å in the perfect film, and tried at most two hops between two O. But the film can shift two O together, so a last stage also allowed pairs whose O lie further apart, and any hop that was guessed to be low. It tried those that were likely to lower the way across, in up to six rounds. The long-range barrier is the top of the lowest way that was found from a site to its own periodic image, over the cell's lowest site, without the zero-point energy. The diffusivity D is that of one defect in equilibrium on the whole periodic network, as the mean of three axes. The search aims at the lowest way in any direction, so D is often that of one channel, which repeats from cell to cell. Rates are from harmonic transition-state theory with quantum modes and no thermal expansion, times Skodje and Truhlar's tunnelling factor for a parabolic barrier. A prefactor is one saddle's rate divided by exp(−barrier/kT), so it includes the zero-point energy, which the barrier leaves out. Every method's rate has r²SCAN's prefactor, in which any other mode within 15 cm⁻¹ of zero counts as 15. The modes are the whole cell's, at the search's settings. A site's share of the time includes its vibrations' free energy, and a rate from the lowest site counts only for that site's share. Only the sites and saddles that matter most were converged at 540 eV, and have their own hybrids and modes. The rest keep the search's energies, moved as those moved on average, though a hybrid can reorder them by a few tenths of an eV. A linear fit of ours, of the hybrids' energies to interatomic distances, then picked any further minima of charge +1 that a hybrid might put under the lowest, and up to three of those were converged too. One was passed over if it lay in another relaxed film, or if its own or a neighbour's undoing showed a gain in r²SCAN, or by that fit one of over half its depth in a hybrid. No value is the fit's. It also picked saddles to converge, where their assumed heights made a hybrid's way across seem too low or too high. A step's free energy is never taken as lower than that of either end. Where unconverged minima more than halved D in that way, the weightiest were converged too. A missed hop would make D too low, and a missed deeper site too high. A real film also has rarer and deeper sites than one cell, and other defects that trap, so fewer defects should move more slowly there. A formation energy has the Fermi level at the same method's conduction edge, with the atoms at rest, counts O from ½O₂ and H from ½H₂, and has Kumagai and Oba's correction for a charge's images, as the mean over the cell's converged structures at that charge. The level is the Fermi level at which the lowest forms that were found at the two charges tie, wherever they lie in the cell. It's counted from that edge, so one in the gap is negative. D at the edge is for the Fermi level at the conduction edge, if the proton freely becomes the cell's lowest hydride or, where that was searched, its lowest hydroxyl beside two trapped electrons, which are assumed not to move. It counts H's own three modes in each. A hydride can in fact hop, which may raise it by several decades where the (+1/−1) level is in the gap, while a lower form at −1 would lower it. In, Ga and Zn count as bonded to O within 2.65, 2.35 and 2.5 Å, and to H within 2.45, 2.2 and 2.25. A bond to O is broken or made if it passes that by 0.15 Å on both sides.", "film's_making": "The film is modelled by 7 cubic, periodic and stoichiometric cells of 162 atoms, with no surface and no hydrogen of their own. A learned potential cooled each from a melt, at 10 K/ps from 1,900 to 700 K, at no pressure. 5 more of this film's cells were dropped for beginning to crystallise. r²SCAN relaxed the cells to zero pressure, though a cube keeps a shear stress of about 1 GPa, and aged them: it put a vacancy (neutral, and +2) or a proton at each O, or a hydride beside each metal atom, relaxed, undid that and relaxed again, and kept any form that was over 0.04 eV lower with no O–O or metal–metal bond. A wider search can still find lower ones. A sputtered or ALD film isn't made so, and its structure may differ.", "known_errors": "In six cells of different compositions, r²SCAN's search went on with more starts at every O and about 70% more hops, but within its limits on which minima it pairs. That moved the barrier by at most 0.04 eV (3%), and D at 300 °C by at most 0.4 of a decade. An anneal by a learned potential, of 32 ps at up to 900 K, then led to a deeper site in two, by 0.12 and 0.18 eV (9 and 15% of the barrier, and about a decade in D), or in all six, by up to 0.5, if changes that span the cell count. In 14 cells the lowest site and the two weightiest saddles were converged again in a cell eight times as large, in r²SCAN at the lower cutoff and with no new search. The heights of 27 saddles moved by 0.12 eV (root mean square; 9% of the mean barrier), and by up to 0.3, while 1 didn't converge. None of those cells was of lowered density. Some of a site's depth in a hybrid may be a gain of the film's that r²SCAN lacks. The remaining tests were of single hops in such films. At the full cutoff and with opposite finite differences, 12 hops' r²SCAN prefactors moved by 0.08 of a decade (root mean square; 20%), but the harmonic approximation itself wasn't tested. At the same structures, 31 r²SCAN barriers differed in VASP by 0.05 eV (root mean square; 6%). Against the RPA at the same structures, 36 barriers of defects with H were on average 12% lower in r²SCAN, and 7 to 8% in HSE06 and DD-PBE0, while HISS's scattered by 12%. For 24 of bare vacancies, the root mean square difference was 5% in HSE06 and DD-PBE0, 10% in r²SCAN and 14% in HISS.", "lab_check": "For H⁺ in crystalline In₂O₃, HSE06's diffusivity at 450 °C was 6 times the measured one, within our bar of 30 times, but its activation energy was 44% (0.21 eV) too high, which misses our bar of 25%. In amorphous InGaZnO₄, HSE06's diffusivity (a geometric mean of eight cells) was off from four measured ones by a factor of 12 (from the logarithms' root mean square), within the bar of 30, being about 12 times too low at 100 °C and 19 times too high at 400. Its activation energy was 54% (0.44 eV) over the slope through those four, which misses the bar of 25%, and the other methods' were 46 to 68% over. The search was widened after the first comparison, in which HSE06 had a factor of 14 and 61%. The four are from one study, by way of a later paper's figure, of films rich in H whose ratio we took to be 1:1:1, and don't lie on one line: deuterium's slope up to 200 °C is 0.89 eV, and H's from 300 °C is 1.29. In crystalline ZnO, where we set no bar as measured slopes disagree, HSE06's diffusivity at 300 °C was about 85 times two measured ones, which traps may lower. Models of films' anneals and transistors' drift that were built on like calculations have missed their tests against measurements.", "cell": {"name": "cell 4", "atoms": "In36 Zn36 O90", "side_Å": 12.76, "film's_density_g/cm³": 6.32, "defects_per_cm³": "5e+20"}, "search": "408 relaxations and 430 tried hops (25 of them in the last stage) gave 394 minima and 348 saddles that were kept. Of those, 8 sites and 15 tops were converged at 540 eV and kept, which in r²SCAN at 300 °C have 100% of the defect's time and 81% of the resistance. The main ones are given.", "lowest_sites": [{"site": "O 91 (In2Zn3)", "hydrogen": [{"nearest_O_Å": 0.991, "next_O_Å": 1.72, "between_those_O_Å": 2.7, "nearest_O's_metals": "Zn at 1.99 Å (4 O), Zn at 2.04 Å (5 O), In at 2.33 Å (6 O)", "Bader_charge_e": 0.61}], "film's_change": {"furthest_move": "Zn by 3.88 Å", "move_over_0.5_Å": "5 Zn, 3 O and 1 In", "bonds_broken": "1 In–O and 7 Zn–O", "bonds_made": "7 Zn–O"}, "over_the_lowest_eV": {"r²SCAN": 0.0, "HSE06": 0.0, "DD-PBE0": 0.0, "HISS": 0.0, "HSE06, relaxed": 0.0}, "share_of_the_defect's_time_in_r²SCAN": {"100 °C": "20%", "400 °C": "12%"}, "notes": ["Here or in a minimum beside it the film itself has relaxed for good, for which 0.18 eV, from the search, was added to every method's energy."]}, {"site": "O 91 (In2Zn3)", "hydrogen": [{"nearest_O_Å": 0.984, "next_O_Å": 1.83, "between_those_O_Å": 2.79, "nearest_O's_metals": "Zn at 2.03 Å (4 O), Zn at 2.05 Å (5 O), In at 2.32 Å (6 O)", "Bader_charge_e": 0.6}], "film's_change": {"furthest_move": "Zn by 3.56 Å", "move_over_0.5_Å": "4 Zn and 3 O", "bonds_broken": "7 Zn–O", "bonds_made": "7 Zn–O"}, "over_the_lowest_eV": {"r²SCAN": 0.03, "HSE06": 0.06, "DD-PBE0": 0.06, "HISS": 0.09, "HSE06, relaxed": 0.03}, "share_of_the_defect's_time_in_r²SCAN": {"100 °C": "49%", "400 °C": "42%"}, "notes": ["Here or in a minimum beside it the film itself has relaxed for good, for which 0.27 eV, from the search, was added to every method's energy."]}], "lowest_way_across_in_r²SCAN": {"steps": 17, "sites": "O 78 (InZn3), O 151 (In2Zn2), O 87 (InZn3), O 73 (In2Zn2), O 115 (InZn2), O 72 (In3Zn), O 158 (In3Zn), O 78 (InZn3)"}, "limiting_steps": [{"step": "the proton moves to another O", "top": "a saddle", "sites": ["In3Zn", "InZn2"], "H_moves_Å": 1.76, "film's_change": {"furthest_move": "O by 0.97 Å", "move_over_0.5_Å": "1 O and 1 In", "bonds_made": "1 In–O"}, "hydrogen": [{"nearest_O_Å": 1.217, "next_O_Å": 1.28, "between_those_O_Å": 2.44, "nearest_O's_metals": "Zn at 1.98 Å (4 O), Zn at 2.03 Å (4 O), In at 2.23 Å (6 O)", "Bader_charge_e": 0.59}], "atoms_within_3.5_Å_of_the_moving_H_xyz": "H 0.00 0.00 0.00; O 0.14 -0.79 -0.92; O -0.09 0.36 1.22; In 1.33 -1.59 0.79; Zn -1.92 -0.26 1.22; Zn 1.99 1.32 -0.89; Zn -1.73 -0.80 -1.70; O 2.64 0.06 0.47; Zn 1.19 -0.90 -2.60; O -2.74 -1.40 -0.11; O 1.28 2.87 0.13; O 1.45 1.03 -2.75; In 0.66 2.47 2.05; O -0.17 -3.21 0.71; O -1.93 1.02 -2.50", "imaginary_wavenumber_cm⁻¹": 1199, "over_the_lowest_site_eV": {"r²SCAN": 1.61, "HSE06": 1.53, "DD-PBE0": 1.54, "HISS": 1.46, "HSE06, relaxed": 1.54}, "prefactor_from_r²SCAN's_lowest_site_THz": {"100 °C": 270.0, "200 °C": 93.0, "300 °C": 51.0, "400 °C": 35.0}, "share_of_the_network's_resistance_in_r²SCAN": {"100 °C": "27%", "400 °C": "19%"}}, {"step": "the proton turns on its O", "top": "a saddle", "sites": ["In4"], "H_moves_Å": 2.71, "film's_change": {"furthest_move": "O by 1.03 Å", "move_over_0.5_Å": "1 O", "bonds_broken": "2 In–O"}, "hydrogen": [{"nearest_O_Å": 0.976, "next_O_Å": 2.06, "between_those_O_Å": 2.8, "nearest_O's_metals": "In at 2.17 Å (6 O), In at 2.20 Å (6 O), In at 2.42 Å (6 O)", "Bader_charge_e": 0.57}], "atoms_within_3.5_Å_of_the_moving_H_xyz": "H 0.00 0.00 0.00; O -0.34 -0.12 0.91; O 1.88 -0.34 -0.78; O -1.18 0.83 -1.59; In -2.10 -0.55 -0.28; In 1.68 0.67 1.26; Zn 0.58 0.53 -2.33; O -0.64 -2.15 -1.10; O 1.34 2.54 0.29; In 1.54 -2.51 -0.61; In -1.39 1.31 2.55; O 0.66 0.89 3.16; O -2.98 1.08 1.13; O 2.09 -1.20 2.39", "imaginary_wavenumber_cm⁻¹": 402, "over_the_lowest_site_eV": {"HSE06": 1.48, "DD-PBE0": 1.48, "HISS": 1.4, "HSE06, relaxed": 1.48}, "prefactor_from_r²SCAN's_lowest_site_THz": {"100 °C": 42.0, "200 °C": 45.0, "300 °C": 47.0, "400 °C": 49.0}, "share_of_the_network's_resistance_in_r²SCAN": {"100 °C": "20%", "400 °C": "8%"}}, {"step": "the proton turns on its O", "top": "a saddle", "sites": ["In3"], "H_moves_Å": 2.29, "film's_change": {"furthest_move": "O by 0.35 Å"}, "hydrogen": [{"nearest_O_Å": 0.96, "next_O_Å": 2.25, "between_those_O_Å": 2.93, "nearest_O's_metals": "In at 2.08 Å (6 O), In at 2.17 Å (6 O)", "Bader_charge_e": 0.56}], "atoms_within_3.5_Å_of_the_moving_H_xyz": "H 0.00 0.00 0.00; O 0.29 -0.16 0.90; O -1.65 1.38 -0.66; In 0.28 2.01 -1.23; In -0.12 -2.15 1.33; O 1.98 1.83 -0.03; In 1.28 1.30 2.15; O -1.75 -2.23 -0.05; O 0.26 0.72 -2.84; O 2.66 -0.95 -0.93; In -2.96 -0.43 -0.32; O -0.85 1.88 2.37; Zn 3.29 0.33 0.28; Zn -1.83 2.65 0.84; Zn -1.77 0.13 2.86", "imaginary_wavenumber_cm⁻¹": 540, "over_the_lowest_site_eV": {"r²SCAN": 1.44, "HSE06": 1.35, "DD-PBE0": 1.35, "HISS": 1.18, "HSE06, relaxed": 1.34}, "prefactor_from_r²SCAN's_lowest_site_THz": {"100 °C": 14.0, "200 °C": 16.0, "300 °C": 17.0, "400 °C": 18.0}, "share_of_the_network's_resistance_in_r²SCAN": {"100 °C": "18%", "400 °C": "10%"}}, {"step": "the proton moves to another O, with its O–H bond whole at the top", "top": "a saddle", "sites": ["In3Zn", "InZn3"], "H_moves_Å": 1.8, "film's_change": {"furthest_move": "Zn by 1.41 Å", "move_over_0.5_Å": "2 Zn", "bonds_broken": "2 Zn–O", "bonds_made": "1 In–O and 3 Zn–O"}, "hydrogen": [{"nearest_O_Å": 0.979, "next_O_Å": 1.99, "between_those_O_Å": 2.76, "nearest_O's_metals": "Zn at 2.06 Å (5 O), In at 2.20 Å (6 O), Zn at 2.32 Å (5 O), Zn at 2.41 Å (4 O)", "Bader_charge_e": 0.56}], "atoms_within_3.5_Å_of_the_moving_H_xyz": "H 0.00 0.00 0.00; O 0.83 0.37 -0.36; O -0.75 -0.16 1.84; Zn 1.35 -1.60 -0.63; Zn -1.07 1.78 -0.78; In 1.08 1.35 1.59; O -2.34 0.32 -0.52; In -2.06 -1.42 0.55; O -0.56 -2.46 -0.50; O -0.63 2.48 0.91; Zn 0.64 0.88 -2.61; O 0.33 -1.04 -2.76; Zn 0.14 -1.99 2.45; O 1.68 -2.40 1.18; In -2.22 1.57 1.86; O -1.22 1.87 -2.61", "imaginary_wavenumber_cm⁻¹": 70, "over_the_lowest_site_eV": {"r²SCAN": 1.51, "HSE06": 1.47, "DD-PBE0": 1.47, "HISS": 1.4, "HSE06, relaxed": 1.47}, "prefactor_from_r²SCAN's_lowest_site_THz": {"100 °C": 3.7, "200 °C": 4.2, "300 °C": 4.6, "400 °C": 4.9}, "share_of_the_network's_resistance_in_r²SCAN": {"100 °C": "6%", "400 °C": "10%"}, "sets_the_barrier_in": ["r²SCAN"]}, {"step": "the proton moves to another O", "top": "a saddle", "sites": ["In2Zn2", "In2Zn"], "H_moves_Å": 2.05, "film's_change": {"furthest_move": "O by 0.34 Å"}, "hydrogen": [{"nearest_O_Å": 1.265, "next_O_Å": 1.29, "between_those_O_Å": 2.54, "nearest_O's_metals": "Zn at 2.04 Å (4 O), Zn at 2.07 Å (4 O), In at 2.15 Å (6 O)", "Bader_charge_e": 0.6}], "imaginary_wavenumber_cm⁻¹": 1370, "over_the_lowest_site_eV": {"r²SCAN": 1.57, "HSE06": 1.58, "DD-PBE0": 1.58, "HISS": 1.61}, "prefactor_from_r²SCAN's_lowest_site_THz": {"100 °C": 4800.0, "200 °C": 1100.0, "300 °C": 500.0, "400 °C": 310.0}, "share_of_the_network's_resistance_in_r²SCAN": {"100 °C": "1%", "400 °C": "4%"}, "sets_the_barrier_in": ["HSE06, relaxed"]}, {"step": "the film rearranges about the defect", "top": "a saddle", "sites": ["In2Zn2"], "H_moves_Å": 0.46, "film's_change": {"furthest_move": "Zn by 1.20 Å", "move_over_0.5_Å": "2 Zn", "bonds_broken": "2 Zn–O", "bonds_made": "3 Zn–O"}, "hydrogen": [{"nearest_O_Å": 1.002, "next_O_Å": 1.77, "between_those_O_Å": 2.76, "nearest_O's_metals": "Zn at 1.96 Å (4 O), In at 2.13 Å (5 O), Zn at 2.15 Å (4 O)", "Bader_charge_e": 0.62}], "atoms_within_3.5_Å_of_the_moving_H_xyz": "H 0.00 0.00 0.00; O -0.76 0.35 0.56; O 1.14 -0.54 -1.24; Zn -1.69 1.13 -0.98; Zn 1.90 1.34 -0.88; O 0.76 -2.11 1.09; In -0.70 -1.04 2.17; O -0.02 2.32 -1.09; Zn -0.29 2.43 0.78; O 2.31 0.85 1.01; In 0.93 -2.56 -0.93; Zn 2.55 -1.04 1.07; O -1.48 0.50 -2.79; O -2.38 -2.26 -0.81; O 0.47 0.18 3.46", "imaginary_wavenumber_cm⁻¹": 73, "over_the_lowest_site_eV": {"HISS": 1.48, "HSE06, relaxed": 1.51}, "prefactor_from_r²SCAN's_lowest_site_THz": {"100 °C": 19.0, "200 °C": 19.0, "300 °C": 19.0, "400 °C": 19.0}, "share_of_the_network's_resistance_in_r²SCAN": {"100 °C": "1%", "400 °C": "1%"}, "sets_the_barrier_in": ["HSE06", "DD-PBE0", "HISS"]}], "long-range_barrier_eV": {"r²SCAN": 1.51}, "its_range_across_methods": {"eV": 0.02, "percent_of_their_mean": 1}, "that_barrier_plus_the_lowest_site's_formation_energy_eV": {"r²SCAN": -0.29, "HSE06": -0.1, "DD-PBE0": 0.19, "HISS": 0.33, "HSE06, relaxed": -0.08}, "level_(+1/−1)_between_the_lowest_forms,_with_H⁻_alone_at_−1,_from_the_conduction_edge_eV": {"r²SCAN": 1.38, "HSE06": 1.23, "DD-PBE0": 0.94, "HISS": 0.77, "HSE06, relaxed": 1.21}, "that_level_with_the_lower_of_H⁻_and_a_hydroxyl_beside_two_trapped_electrons_eV": {"r²SCAN": 0.95, "HSE06": 0.75, "DD-PBE0": 0.46, "HISS": 0.36, "HSE06, relaxed": 0.73}, "methods_agree_on_that_one's_sign": true, "diffusivity": {"100 °C": {"log10_of_D_in_cm²/s": {"r²SCAN": -21.6, "HSE06": -21.0, "DD-PBE0": -21.0, "HISS": -20.3, "HSE06, relaxed": -21.2}, "range_in_decades": 1.2, "log10_of_D_at_the_edge": "the same", "proton's_over_deuteron's_in_r²SCAN": 2.2}, "200 °C": {"log10_of_D_in_cm²/s": {"r²SCAN": -17.5, "HSE06": -17.0, "DD-PBE0": -17.0, "HISS": -16.5, "HSE06, relaxed": -17.1}, "range_in_decades": 1.0, "log10_of_D_at_the_edge": "the same", "proton's_over_deuteron's_in_r²SCAN": 1.8}, "300 °C": {"log10_of_D_in_cm²/s": {"r²SCAN": -14.8, "HSE06": -14.4, "DD-PBE0": -14.4, "HISS": -13.9, "HSE06, relaxed": -14.5}, "range_in_decades": 0.9, "log10_of_D_at_the_edge": "the same", "proton's_over_deuteron's_in_r²SCAN": 1.6}, "400 °C": {"log10_of_D_in_cm²/s": {"r²SCAN": -12.9, "HSE06": -12.5, "DD-PBE0": -12.6, "HISS": -12.1, "HSE06, relaxed": -12.7}, "range_in_decades": 0.8, "log10_of_D_at_the_edge": "the same"}}, "Arrhenius_fit_of_D": {"activation_energy_eV": {"r²SCAN": 1.43}, "log10_of_D0_in_cm²/s": {"r²SCAN": -2.2, "HSE06": -2.0, "DD-PBE0": -2.0, "HISS": -1.9, "HSE06, relaxed": -2.1}}, "notes": ["The defect was undone at 80 minima of charge +1, and gains of up to 0.27 eV were added back at 33 of all 394. Without that, r²SCAN's barrier in the search would be 1.75 eV and not 1.52.", "At 1 of these sites and saddles the modes failed, or didn't suit a minimum or a saddle, so the others' stand in."], "run_times": ["rough r²SCAN relaxations of a search, in our DFT code, 7 runs (162 atoms): 26 to 105 s each on 8 vCPUs (AMD EPYC, Intel Xeon).", "rough r²SCAN searches for saddles, from guesses or nudged elastic bands, with their descents, in our DFT code, 135 runs (163 atoms): 23 to 138 s each on one H200.", "rough r²SCAN relaxations of a search, in our DFT code, 79 runs (162 atoms): 8 to 18 s each on one H200.", "rough r²SCAN nudged elastic bands with twice the images, and their saddles and descents, in our DFT code (163 atoms): 47 s on one H200.", "rough r²SCAN searches for saddles, from guesses or nudged elastic bands, with their descents, in our DFT code, 25 runs (163 atoms): 71 to 1,422 s each on 8 vCPUs (AMD EPYC, Intel Xeon).", "r²SCAN relaxation and single point, in our DFT code, 5 runs (163 atoms): 12 to 18 s each on one H200.", "single points in HSE06, DD-PBE0, HISS, with the search for lower states, in our DFT code, 17 runs (163 atoms): 38 to 61 s each on one H200.", "HSE06 relaxation and single point, in our DFT code, 5 runs (163 atoms): 25 to 30 s each on one H200.", "the whole cell's rough r²SCAN force constants, by finite differences, in our DFT code, 17 runs (163 atoms): 120 to 165 s each on one H200.", "r²SCAN saddle search and single point, in our DFT code, 12 runs (163 atoms): 13 to 21 s each on one H200.", "HSE06 saddle search and single point, in our DFT code, 12 runs (163 atoms): 28 to 43 s each on one H200.", "the molecule H₂ in each method, in our DFT code (2 atoms): 56 s on one H200.", "r²SCAN relaxation and single point, in our DFT code, 3 runs (163 atoms): 496 to 606 s each on 8 vCPUs (Intel Xeon).", "single points in HSE06, DD-PBE0, HISS, with the search for lower states, in our DFT code, 6 runs (163 atoms): 36 to 45 s each on one H100.", "HSE06 relaxation and single point, in our DFT code, 3 runs (163 atoms): 21 to 31 s each on one H100.", "the whole cell's rough r²SCAN force constants, by finite differences, in our DFT code, 6 runs (163 atoms): 135 to 180 s each on one H100.", "r²SCAN saddle search and single point, in our DFT code, 3 runs (163 atoms): 159 to 615 s each on 8 vCPUs (AMD EPYC, Intel Xeon).", "HSE06 saddle search and single point, in our DFT code, 3 runs (163 atoms): 30 to 34 s each on one H100."]}